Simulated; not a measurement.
{"formula": "LiMn2O2(PO4)2", "space_group": "P1", "property": "band gap", "method": {"name": "HSE06, without phonons or spin–orbit coupling", "program": "dft", "known_error": "In our tests on 44 magnetic insulators of 3d metals, HSE06 missed the measured gap, mostly an edge of absorption, by 0.7 eV on average, and was usually too wide."}, "notes": ["The least direct gap is taken within one spin.", "Excitations within a partly filled d shell can absorb light far below this gap.", "Coordinates of k are in the reciprocal axes of the conventional cell.", "The remaining notes are on the crystal's structure and ground state.", "r²SCAN+U can choose the wrong magnetic order, or give one to a crystal that really has none."], "structure": {"cell": {"a": 5.07, "b": 5.157, "c": 6.896, "alpha": 106.83, "beta": 107.92, "gamma": 98.84}, "sites": [["Li", "1a", 0, 0, 0], ["Mn", "1a", 0.7361, 0.3673, 0.7988], ["Mn", "1a", 0.7399, 0.3724, 0.2909], ["P", "1a", 0.0603, 0.0167, 0.5546], ["P", "1a", 0.4159, 0.7201, 0.0349], ["O", "1a", 0.0379, 0.7046, 0.4502], ["O", "1a", 0.1033, 0.6087, 0.8695], ["O", "1a", 0.367, 0.1499, 0.7241], ["O", "1a", 0.4306, 0.0316, 0.1467], ["O", "1a", 0.4718, 0.5667, 0.1963], ["O", "1a", 0.6256, 0.4211, 0.5314], ["O", "1a", 0.6331, 0.7036, 0.9199], ["O", "1a", 0.8495, 0.3184, 0.0581], ["O", "1a", 0.8566, 0.0449, 0.6833], ["O", "1a", 0.9908, 0.1515, 0.3801]], "relaxed_in": "r²SCAN+U (U = 1.7 eV on Mn)", "starting_structure": "a calculated one from the Alexandria database"}, "values": {"band_gap_eV": 2.62, "gap_type": "between opposite spins", "valence_top_at": "zone-boundary point k = (0.5, 0, 0)", "conduction_bottom_at": "zone-boundary point k = (0.5, 0.5, −0.5)", "least_direct_gap_eV": 2.68, "least_direct_gap_at": "zone-boundary point k = (0.5, 0.5, −0.5)", "sizes_of_the_largest_moments_within_atomic_spheres_μB": {"Mn": 2.54, "O": 0.76}}, "ground_state": {"method": "r²SCAN+U", "program": "dft", "energy_above_hull_meV_per_atom": 67, "band_gap_eV": 0.99, "magnetic_order": "ferrimagnetic"}, "notes_on_the_results": {"notes": ["The valence top is in the minority spin, and the conduction bottom in the other."]}, "run_times": {"this_property": ["HSE06 single point with band energies (15 atoms, 48 k-points, bands at 4 k-points, spin-polarised): 38 s on 16 vCPUs (AMD EPYC)."]}}